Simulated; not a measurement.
{"formula": "C16H18OS", "space_group": "P-1", "property": "band gap", "method": {"name": "HSE06, without phonons or spin–orbit coupling, but for the values that name the coupling", "program": "dft", "known_error": "In our tests on crystals of molecules or rare-gas atoms, HSE06's gap was 2 to 4.6 eV narrower than our G₀W₀'s and 3.8 narrower than one measured band gap, though 0.3 above one edge of absorption."}, "notes": ["HSE06's band edges were sought on its k-mesh, at points where the ground state's bands lie at or near their edges, and where its own levels pointed to a narrower gap. So a place that symmetry doesn't fix is usually taken from those bands, and is only rough.", "Coordinates of k are in the reciprocal axes of the conventional cell."], "structure": {"cell": {"a": 5.457, "b": 8.905, "c": 13.469, "alpha": 84.11, "beta": 86.36, "gamma": 84.4}, "sites": [["C", "2i", 0.0248, 0.1235, 0.3655], ["C", "2i", 0.0307, 0.0136, 0.8064], ["C", "2i", 0.1589, 0.0805, 0.1951], ["C", "2i", 0.1642, 0.9699, 0.6373], ["C", "2i", 0.1855, 0.1485, 0.2823], ["C", "2i", 0.1914, 0.0391, 0.7235], ["C", "2i", 0.2237, 0.2516, 0.0389], ["C", "2i", 0.2332, 0.4614, 0.6341], ["C", "2i", 0.2463, 0.4594, 0.8805], ["C", "2i", 0.26, 0.3807, 0.5506], ["C", "2i", 0.3235, 0.11, 0.1027], ["C", "2i", 0.3424, 0.7294, 0.3986], ["C", "2i", 0.369, 0.6477, 0.3153], ["C", "2i", 0.3883, 0.5372, 0.7918], ["C", "2i", 0.4192, 0.4496, 0.7015], ["C", "2i", 0.473, 0.2859, 0.5336], ["H", "2i", 0.0483, 0.1758, 0.4331], ["H", "2i", 0.0501, 0.0688, 0.8733], ["H", "2i", 0.0358, 0.2431, 0.0171], ["H", "2i", 0.0638, 0.4327, 0.862], ["H", "2i", 0.0673, 0.5363, 0.647], ["H", "2i", 0.1149, 0.3928, 0.4983], ["H", "2i", 0.1768, 0.8048, 0.4097], ["H", "2i", 0.226, 0.3539, 0.0772], ["H", "2i", 0.2308, 0.5289, 0.9434], ["H", "2i", 0.2242, 0.6605, 0.2626], ["H", "2i", 0.2874, 0.9915, 0.5721], ["H", "2i", 0.3347, 0.2198, 0.2853], ["H", "2i", 0.3368, 0.1132, 0.7258], ["H", "2i", 0.2898, 0.6489, 0.7733], ["H", "2i", 0.3323, 0.0123, 0.0591], ["H", "2i", 0.4306, 0.444, 0.184], ["H", "2i", 0.511, 0.1233, 0.1224], ["H", "2i", 0.4955, 0.2253, 0.4673], ["O", "2i", 0.3382, 0.6882, 0.0509], ["S", "2i", 0.4091, 0.2789, 0.923]], "relaxed_in": "r²SCAN+rVV10", "starting_structure": "a measured one from the Crystallography Open Database"}, "values": {"band_gap_eV": 4.91, "gap_type": "indirect, but nearly direct", "valence_top_at": "zone-boundary point k = (0, 0, 0.5)", "conduction_bottom_at": "zone-boundary point k = (0, 0.5, 0.5)", "least_direct_gap_eV": 4.93, "least_direct_gap_at": "near k = (0.01, 0.11, 0.22)", "band_gap_with_spin_orbit_eV": 4.91}, "ground_state": {"method": "r²SCAN+rVV10", "program": "dft", "energy_above_hull_meV_per_atom": 144, "band_gap_eV": 3.89, "magnetic_order": "none"}, "notes_on_the_results": {"notes": ["Spin–orbit coupling doesn't change the gap in r²SCAN on this structure, and so is taken not to change HSE06's."]}, "run_times": {"this_property": ["HSE06 single point with band energies (72 atoms, 12 k-points, bands at 7 k-points): 23 s on 32 vCPUs (Intel Xeon).", "r²SCAN single point, 2 runs (72 atoms): 13 s (18 k-points) and 31 s (80 k-points) on 16 vCPUs (Intel Xeon).", "r²SCAN single point with band energies, 2 runs (72 atoms, 18 k-points): 19 s (bands at 44 k-points) and 53 s (bands at 71 k-points) on 16 vCPUs (Intel Xeon).", "r²SCAN+SOC single point with band energies (72 atoms, 18 k-points, with a search for the band edges over many further k-points): 45 s on 16 vCPUs (Intel Xeon).", "Together these used 55 vCPU-minutes.", "Of these, the runs added for a study of the band edges with spin–orbit coupling (methods run: r²SCAN, r²SCAN+SOC) used 43 vCPU-minutes.", "A calculation may also rest on runs that weren't added for it."]}}